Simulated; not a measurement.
{"formula": "MgGa2GeN4", "space_group": "I-42m", "property": "dielectric response", "method": {"name": "r²SCAN perturbation theory, at 0 K", "program": "dft", "known_error": "In our tests against measurements, in r²SCAN, electronic permittivities of main-group and closed-shell compounds were typically 4% too high (65 crystals), and static ones under 20 were 4% off (85, mostly measured at room temperature)."}, "notes": ["The indices and the reflectance, at normal incidence, hold well below the gap and above the vibrations, and the polarisability is by Clausius and Mossotti's relation. A single permittivity is a mean over directions, and the single index and the reflectance follow from the mean electronic permittivity. The principal indices are listed lowest first, and the birefringence is their spread.", "Tensors have x along a and y in the plane of a and b, and a Born tensor is that of the atom at its site's listed position, with a row for each direction of the field.", "The listed frequencies are harmonic, at Γ and transverse, with each degenerate set given once. Stability away from Γ wasn't calculated.", "The static permittivity is for a cell that keeps its shape, so it leaves out any part from a piezoelectric strain.", "The remaining notes are on the crystal's structure and ground state.", "The gap in r²SCAN is typically 20 to 30% too narrow, by our tests."], "caution": "Some of these results are doubtful; see the notes after them.", "values": {"static_permittivity": 9.3, "electronic_permittivity": 5.13, "ionic_permittivity": 4.17, "refractive_index": 2.27, "principal_refractive_indices": [2.254, 2.254, 2.287], "birefringence": 0.033, "reflectance_below_the_gap": 0.15, "electronic_polarisability_Å3_per_formula_unit": 12.8, "static_permittivity_tensor": [[9.13, 0, 0], [0, 9.13, 0], [0, 0, 9.65]], "electronic_permittivity_tensor": [[5.08, 0, 0], [0, 5.08, 0], [0, 0, 5.23]], "born_charges_e": [{"site": "Mg", "mean": 1.93, "tensor": [[1.96, 0, 0], [0, 1.96, 0], [0, 0, 1.86]]}, {"site": "Ga", "mean": 2.67, "tensor": [[2.75, 0.28, 0], [-0.28, 2.75, 0], [0, 0, 2.52]]}, {"site": "Ge", "mean": 3.08, "tensor": [[2.8, 0, 0], [0, 2.8, 0], [0, 0, 3.62]]}, {"site": "N", "mean": -2.59, "tensor": [[-2.57, 0.15, 0.31], [0.15, -2.57, 0.31], [0.28, 0.28, -2.63]]}], "infrared_active_frequencies_cm-1": [222, 259, 279, 358, 375, 535, 553, 564, 683, 708], "permittivity_that_each_adds": [0.06, 0.02, 0.0, 0.05, 0.03, 1.3, 0.19, 2.18, 0.2, 0.15], "other_optical_frequencies_cm-1": [208, 582, 619, 660, 728], "highest_polar_longitudinal_frequency_cm-1": 787}, "structure": {"cell": {"a": 4.574, "c": 8.815}, "sites": [["Mg", "2a", 0, 0, 0], ["Ga", "4d", 0, 0.5, 0.25], ["Ge", "2b", 0, 0, 0.5], ["N", "8i", 0.2319, 0.2319, 0.3742]], "relaxed_in": "r²SCAN", "starting_structure": "a calculated one from the Alexandria database"}, "ground_state": {"method": "r²SCAN", "program": "dft", "energy_above_hull_meV_per_atom": 24, "magnetic_order": "none"}, "notes_on_the_results": {"notes": ["The k-mesh may be coarse for the vibrations. It wasn't refined further, since a small error in their forces would change the static permittivity by under 4%.", "Of the 4.17 that the ions add to the mean permittivity, 2.18 comes from the vibration at 564 cm⁻¹ (kinetic energy 85% N) and 1.30 from that at 535 cm⁻¹ (76% N and 14% Mg). The polar vibrations' mean frequency, weighted by what each adds and taken over inverse squares, is 554 cm⁻¹. That leaves out those under 358 cm⁻¹, which together add only 0.08.", "The lowest optical vibration's kinetic energy is 97% Ga, and the highest one's 100% N."]}, "run_times": {"this_property": ["r²SCAN DFPT Γ-point phonons, permittivity and Born charges with their ground state (8 atoms, 147 k-points, further k-points of its own for the field's response): 18 s on 16 vCPUs (AMD EPYC)."]}}